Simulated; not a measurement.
{"formula": "InP", "space_group": "F-43m", "property": "point defect", "of": {"defect": "Al on In's site"}, "method": {"name": "HSE06 supercell at one k-point, with the atoms relaxed from where r²SCAN+rVV10 left them after a search in PBEsol, and corrected for its size, with r²SCAN+rVV10's changes of energy in a larger supercell of 128 atoms", "program": "VASP 6.6.1, with our DFT code for the band gap and the permittivities, and pydefect 0.10.1 for the correction", "known_error": "This sort of defect wasn't checked systematically, but donors' levels deeper than 0.1 eV were 0.3 eV from measured ones on average, and anion vacancies' 0.5 eV; those tests had no larger supercell and no relaxation in the hybrid. This method failed a later check on impurities of many sorts, though it would have passed without the cases in Ge. It missed 11 of 52 measured levels, and we allowed at most a fifth. With each missed one put at a band edge, it was off by 17% of the gap on average, and a guess of mid-gap by 24%. That leaves out 54 more, which it hadn't settled or hadn't been run for. Of the 33 in hosts other than Ge it missed 2, and was off by 9%, against that guess's 24%."}, "notes": ["Charges from +2 to −2 were calculated, in a supercell of 54 atoms whose images lie 12.5 Å apart. There, at one mean-value k-point, away from Γ, VASP relaxed 17 defect structures with PBEsol, and then, with r²SCAN+rVV10, the best at each charge that the defect held. A relaxation stops, often at its first step in the second functional, once it is predicted to gain under 4 meV more in the first or 8 meV in the second, and that gain is counted. One that runs out of steps may have up to 50 meV left. The size correction (after Kumagai and Oba) uses a static permittivity of 12.5.", "An electron that might trap itself beside it wasn't sought. Only the nearest neighbours are listed, so longer bonds may be left out."], "caution": "The crystal's structure or ground state is in some doubt; see the notes after the results.", "values": {"host_band_gap_eV": 1.42, "stable_charges": [0], "transition_levels": []}, "structure": {"cell": {"a": 5.886}, "sites": [["In", "4a", 0, 0, 0], ["P", "4c", 0.25, 0.25, 0.25]], "relaxed_in": "r²SCAN+rVV10", "starting_structure": "a measured one from the Crystallography Open Database"}, "ground_state": {"method": "r²SCAN+rVV10", "program": "our DFT code", "energy_above_hull_meV_per_atom": 0, "magnetic_order": "none"}, "notes_on_the_results": {"notes": ["VASP then relaxed the perfect cell and two of the defect's structures in HSE06, on the same lattice but without dispersion forces. The perfect cell's atoms hardly moved. The valence-band top is the perfect cell's highest level, moved by r²SCAN's step from its k-point to the true top, and the gap of 1.4 eV is HSE06's by our DFT code.", "With r²SCAN+rVV10, VASP also relaxed the states that are stable or nearly so in a larger supercell, of 128 atoms whose images lie 16.6 Å apart, and corrected them likewise. That changed their energies by −0.03 eV at 0. HSE06 wasn't run in that cell, and its energies at those charges are given the same changes.", "The defect is neutral at every Fermi level, with no level found in the gap. No positive state was found to be stable in the gap. No negative state was found to be stable in the gap.", "Counting from the valence-band top, the study from r²SCAN+rVV10's energies, in the same gap, has no level in the gap.", "At a charge of 0, it has 4 P at 2.41 Å, where In had 4 P at 2.55 Å.", "The defect's own relaxation in HSE06 gained 0.01 eV at +2 and 0.01 eV at 0.", "The functionals r²SCAN+rVV10, HSE06 and DD-RSH-CAM agree that this defect stays neutral, with no donor or acceptor level. These results aren't independent: each hybrid starts from r²SCAN+rVV10's structures and spins and tries no other charge, and r²SCAN+rVV10 takes HSE06's band edges.", "Across a series of dopants on In's site in this crystal, r²SCAN+rVV10, HSE06 and DD-RSH-CAM mostly agree on the trend of the levels that all three give as values. Among 12 dopants, 31 pairs of those levels have the same charges and lie at least 5% of the gap apart in some functional, and all three put 28 of these pairs in the same order. That leaves out any level that one of them doesn't settle, on which they may agree less. On whether a dopant can turn positive, negative, both or neither anywhere in the gap, they agree for 19 of the 21 whose stable charges all three give.", "The remaining notes are on the crystal's structure and ground state.", "At its size, the gap in r²SCAN+rVV10 is typically 20 to 40% too narrow, by our tests, and can be under half the real one."]}, "run_times": {"this_property": ["Our DFT code, r²SCAN single point, 2 runs (2 atoms): 2 s (6×6×6 k-mesh) and 3 s (9×9×9 k-mesh) on 4 vCPUs (Intel Xeon).", "Our DFT code, r²SCAN single point with band energies, 3 runs (2 atoms): from 4 s (7×7×7 k-mesh, bands at 4 k-points) to 7 s (6×6×6 k-mesh, bands at 45 k-points) on 4 vCPUs, summing to 17 s.", "Our DFT code, HSE06 single point with band energies (2 atoms, 7×7×7 k-mesh, bands at 2 k-points): 11 s on 16 vCPUs (AMD EPYC).", "Our DFT code, r²SCAN DFPT Γ-point phonons, permittivity and Born charges with their ground state (2 atoms, 432 k-points, 2,000-point k-mesh for the density and further k-points of its own for the field's response): 14 s on 4 vCPUs (AMD EPYC).", "pydefect, finite-size charge corrections, 15 runs: 2 to 3 s each on 4 vCPUs (Intel Xeon), summing to 32 s.", "Its runs, timed or not, include those on the perfect crystal, and the semilocal search for the defect's structures."]}}